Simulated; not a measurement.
{"formula": "K3Ho3ZrS8", "space_group": "R-3m", "property": "Bader charges", "method": {"name": "r²SCAN+rVV10, with Bader's analysis of the density", "program": "our DFT code", "known_error": "In our tests on ten compounds of lanthanides with 4f in the core, our DFT code's charge on the lanthanide was 0.03 to 0.08 e higher than VASP's, and no other element's differed by more."}, "notes": ["Sites are numbered by element in the order of the structure's list, and are given only where an element's atoms differ by 0.05 e or more.", "A Bader charge is not an oxidation state: in a salt it's usually smaller, and in an alloy it also counts how the atoms share the space.", "Our own script averages the atoms' charges, and gives any maximum of the density on a bond between two like atoms of a non-metal or metalloid to those atoms.", "The remaining notes are on the crystal's structure and ground state.", "Ho is calculated as trivalent, with its 4f electrons held in the core, so their moment and levels are left out. Its PAW file is pslibrary's, regenerated with an added f projector that was set by agreement with VASP.", "The gap in r²SCAN+rVV10 is usually too narrow, but the 4f levels that are left out, above all Pr's and Tb's, can really lie inside a wide gap, and make the real one narrower still."], "values": {"mean_charges_e": {"K": 0.82, "Ho": 1.97, "Zr": 2.24, "S": -1.32}, "charges_of_unlike_sites_e": {"S1": -1.37, "S2": -1.31}, "mean_basin_volumes_Å3": {"K": 21.1, "Ho": 15.1, "Zr": 12.6, "S": 32.6}}, "structure": {"cell": {"a": 7.835, "c": 22.126}, "sites": [["K", "9d", 0.5, 0, 0.5], ["Ho", "9e", 0.5, 0, 0], ["Zr", "3a", 0, 0, 0], ["S", "6c", 0, 0, 0.2659], ["S", "18h", 0.1595, 0.8405, 0.0652]], "relaxed_in": "r²SCAN+rVV10", "starting_structure": "a calculated one from the Alexandria database"}, "ground_state": {"method": "r²SCAN+rVV10", "program": "our DFT code", "energy_above_hull_meV_per_atom": 0, "magnetic_order_without_4f_moments": "none"}, "notes_on_the_results": {"notes": ["The basins leave out 3% of the cell, where the density is under 0.001 electrons per bohr³."]}, "run_times": {"this_property": ["Our DFT code, r²SCAN+rVV10 single point with Bader charges (15 atoms, 100 k-points): 19 s on 4 vCPUs (AMD EPYC)."]}}